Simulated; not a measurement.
{"formula": "RbTl2TmI6", "space_group": "R3", "property": "refractive index and optical absorption", "method": {"name": "r²SCAN+rVV10 by independent particles, moved to HSE06's gap, without excitons, local fields, phonons or spin–orbit coupling", "program": "our DFT code", "known_error": "We have no test with 4f electrons held in the core, and in our tests on 54 other crystals with direct gaps over 1.2 eV, it missed the refractive index measured below the gap by 3% on average."}, "notes": ["The onsets share the error of HSE06's gap. In our tests on ten halides of Tl or Pb, HSE06 without spin–orbit coupling missed the measured gap by 0.3 eV on average, either way.", "Coordinates of k are in the reciprocal axes of the conventional cell.", "The remaining notes are on the crystal's structure and ground state.", "Tm is calculated as trivalent, with its 4f electrons held in the core, so their moment and levels are left out. Its PAW file is pslibrary's, regenerated with an added f projector that was set by agreement with VASP.", "Tm's empty 4f level may really lie below the conduction band, and narrow the gap.", "The gap in r²SCAN+rVV10 is usually too narrow, unless a real 4f level lies inside it."], "structure": {"cell": {"a": 8.626, "c": 21.354}, "sites": [["Rb", "3a", 0, 0, 0], ["Tl", "3a", 0, 0, 0.198], ["Tl", "3a", 0, 0, 0.7192], ["Tm", "3a", 0, 0, 0.5135], ["I", "9b", 0.0659, 0.3646, 0.1022], ["I", "9b", 0.0615, 0.6748, 0.2658]], "relaxed_in": "r²SCAN+rVV10", "starting_structure": "a calculated one from the Alexandria database"}, "values": {"refractive_index_at_long_wavelengths": 2.03, "electronic_permittivity": 4.14, "refractive_index_at_589_nm": 2.13, "refractive_index_at_589_nm_by_polarisation": {"across c": 2.15, "along c": 2.09}, "birefringence_at_long_wavelengths": 0.043, "birefringence_at_589_nm": 0.055, "abbe_number": 15, "onset_of_direct_absorption_at_1_per_μm_eV": 4.1, "onset_above_band_gap_eV": 0.09, "onset_of_direct_absorption_at_10_per_μm_eV": 4.22, "direct_absorption_at_589_nm_per_μm": 0, "efficiency_of_an_ideal_solar_cell_0.5_μm_thick_by_direct_absorption_percent": 0.0}, "ground_state": {"method": "r²SCAN+rVV10", "program": "our DFT code", "energy_above_hull_meV_per_atom": 41, "magnetic_order_without_4f_moments": "none"}, "notes_on_the_results": {"notes": ["Every transition is moved up by 0.48 eV, which makes the least direct gap 4.08 eV, as in HSE06. The band gap in HSE06 is 4.01 eV, and without phonons nothing is absorbed between the two.", "The transition across r²SCAN+rVV10's least direct gap, at a point near k = (0, 0, 0.2), is weak: its Kane energy 2|p|²/m is 0.72 eV, as a mean over polarisations (1.1 across c and 0.00 along c). The first transition at that point whose mean Kane energy is 1 eV or more lies 0.61 eV higher.", "Some polarisation reaches 1 per μm at 4.09 eV, and at 4.19 eV all of them do, a spread of 0.11 eV. By axis, it is first reached at 4.09 eV across c and 4.19 eV along c.", "Up to 11 eV, the mean ε₂, smoothed by 0.1 eV, has peaks of 7.8 at 5.3 eV and 5.4 at 6.4 eV.", "With Tl, spin–orbit coupling could lower the edge by anything from almost nothing to about 1.2 eV, and no value from this spectrum is corrected for that. If p, d or f levels of Tl and I form a band edge, spin–orbit coupling mixes them, which can brighten a weak or forbidden transition, though not one that parity forbids, and can shrink the spread between polarisations. The 4f electrons of Tm are held in the core, so every transition from or to them is missing, and the real crystal can absorb light below these onsets."]}, "run_times": {"this_property": ["Our DFT code, HSE06 single point with band energies (10 atoms, 16 k-points, bands at 5 k-points): 2.6 min on 16 vCPUs (Intel Xeon).", "Our DFT code, r²SCAN+rVV10 single point with independent-particle optics (10 atoms, 50 k-points, 155 bands, k·p interpolation between the k-points): 1.7 min on 4 vCPUs (Intel Xeon).", "Our DFT code, r²SCAN+rVV10 single point with independent-particle optics (10 atoms, 50 k-points, 1 k-point for the optics, 39 empty bands): 70 s on 4 vCPUs (Intel Xeon).", "Together these used 54 vCPU-minutes."]}}